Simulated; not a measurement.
{"formula": "BiInGeO5", "space_group": "C2/c", "property": "electronic permittivity and Born charges", "method": {"name": "HSE06 perturbation theory, with the ions held, on the structure from r²SCAN", "program": "dft", "known_error": "In our tests of HSE06 on 19 crystals without moments, the electronic permittivity was typically 2% from the measured one, and at worst 35% too low."}, "notes": ["The indices and the reflectance, at normal incidence, hold well below the gap and above the vibrations, and the polarisability is by Clausius and Mossotti's relation. A single permittivity is a mean over directions, and the single index and the reflectance follow from the mean electronic permittivity. The principal indices are listed lowest first, and the birefringence is their spread.", "Tensors have x along a and y in the plane of a and b, and a Born tensor is that of the atom at its site's listed position, with a row for each direction of the field. An element's sites are numbered in the structure's order.", "The values leave out spin–orbit coupling.", "The remaining notes are on the crystal's structure and ground state.", "With spin–orbit coupling a gap in r²SCAN is usually too narrow, so it needn't be nearer the real one than the gap without."], "caution": "Some of these results are doubtful; see the notes after them.", "values": {"electronic_permittivity": 4.35, "refractive_index": 2.09, "principal_refractive_indices": [2.059, 2.09, 2.11], "birefringence": 0.051, "reflectance_below_the_gap": 0.124, "electronic_polarisability_Å3_per_formula_unit": 13.6, "electronic_permittivity_tensor": [[4.26, 0, 0.05], [0, 4.45, 0], [0.05, 0, 4.35]], "born_charges_e": [{"site": "Bi", "mean": 4.64, "tensor": [[4.4, 0, 0.74], [0, 5.07, 0], [0.71, 0, 4.46]]}, {"site": "In", "mean": 3.53, "tensor": [[3.67, -0.15, 0.12], [-0.26, 3.73, 0.6], [0.28, 0.33, 3.17]]}, {"site": "Ge", "mean": 3.38, "tensor": [[3.41, 0, -0.55], [0, 3.46, 0], [-0.55, 0, 3.27]]}, {"site": "O1", "mean": -2.24, "tensor": [[-1.46, 0, 0.27], [0, -3.25, 0], [0.25, 0, -2.02]]}, {"site": "O2", "mean": -2.46, "tensor": [[-2.81, 0.59, 0], [0.42, -2.12, -0.18], [-0.07, -0.02, -2.45]]}, {"site": "O3", "mean": -2.2, "tensor": [[-2.21, -0.32, -0.29], [-0.29, -2.39, 0], [-0.27, 0.01, -1.99]]}]}, "structure": {"cell": {"a": 6.829, "b": 9.522, "c": 7.223, "beta": 112.88}, "sites": [["Bi", "4e", 0, 0.3184, 0.25], ["In", "4a", 0, 0, 0], ["Ge", "4e", 0, 0.6741, 0.25], ["O", "4e", 0, 0.0971, 0.25], ["O", "8f", 0.1184, 0.2183, 0.6192], ["O", "8f", 0.177, 0.4317, 0.9387]], "relaxed_in": "r²SCAN", "starting_structure": "a calculated one from the Alexandria database"}, "ground_state": {"method": "r²SCAN", "program": "dft", "energy_above_hull_meV_per_atom": 50, "magnetic_order": "none"}, "notes_on_the_results": {"notes": ["The structure's stability wasn't tested in HSE06. In r²SCAN a vibration at Γ is imaginary, at 82i cm⁻¹.", "The remaining notes are on the crystal's structure and ground state.", "Without spin–orbit coupling, a wide gap in r²SCAN of an oxide of Bi is typically within about 10% of the measured edge of absorption."]}, "run_times": {"this_property": ["HSE06 single point (16 atoms, 16 k-points): 6 s on 16 vCPUs (AMD EPYC).", "HSE06 DFPT permittivity and Born charges with their ground state (16 atoms, 16 k-points, further k-points of its own for the field's response): 2.1 min on 16 vCPUs (Intel Xeon).", "Together these used 35 vCPU-minutes."]}}